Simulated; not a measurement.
{"material": "amorphous Hf₀.₇Mg₀.₃O₁.₂₄N₀.₃₁ on SiGe", "family": "amorphous insulators on silicon, germanium and other cubic channels", "design": {"channel": "SiGe", "host": "Hf", "guest": "Mg", "share": 0.3, "nitrogen": 0.2}, "what": "one periodic stack of amorphous Hf₀.₇Mg₀.₃O₁.₂₄N₀.₃₁ and SiGe(001), with two interfaces", "formula": "Hf35Mg15Ge44N18O74Si44", "method": "A stack is periodic, with two abrupt interfaces on SiGe(001), and has no native oxide, interlayer, hydrogen or fixed charge. The insulator has just enough extra anions to take the electrons of the faces' cut bonds. The channel is an unstrained, ordered cell of eight atoms, and not a random alloy. The insulator was melted and quenched between the faces by the learned potential PET-MAD, with every mass set to 25 u, under restraints that keep the channel whole, its back bonds free of anions, the anions apart and the film unpolarised. Then r²SCAN relaxed it for up to about eight steps at one k-point, with the channel's inner planes held, and lined up the two sides by the potentials at their atoms. The insulator's edges are medians over 6 cells of the glass alone, which PET-MAD quenched and r²SCAN relaxed. They are from PBE0 with 1/ε∞ of exact exchange, in one snapshot of PET-MAD's zero-point and 300 K vibrations. The channel's edges are HSE06's at r²SCAN's lattice, with the valence edge raised as spin–orbit coupling raises r²SCAN's. The code is our DFT code, but for the channel's lattice and spin–orbit shift and the glass's ε∞, which are VASP's.", "check_against_measurements": {"summary": "This method failed its check, against internal photoemission from one group on 12 channels and photoemission from seven groups on silicon. Between channels, a change in the insulator's conduction edge over the channel's valence edge was 0.68 eV off (root mean square), where 0.5 was allowed and predicting no change gives 0.70. A change of insulator was 0.69 eV off for electrons, against 0.64, and 0.87 for holes, against 0.92. Without silica, both were about twice as far off as predicting no change. Against internal photoemission, the conduction edges of insulators other than silica lay 0.5 eV too low on silicon, on average, and 0.5 eV too high on germanium. Barriers for holes were 0.7 eV too high on average, and Al₂O₃'s and HfO₂'s on silicon 0.9 to 2.3 eV too high. Nine of the alloy channels weren't compared, SiGe among them. The channel's gap, which the barrier for electrons subtracts, is unchecked, as are the density, the permittivity and the bonds.", "properties": {}}, "caveats": ["The potential feels no long-range field, and it sets where the ions near the interface end up, and so the interface's dipole. Melting eight pairs again in r²SCAN moved their mean barriers by up to 0.7 eV, and the standard errors leave that out.", "A stack has a gap if r²SCAN gives it over 0.3 eV at its one k-point. The others are averaged in, and the mean is unsound if they are the majority.", "By our own rule, a cell is partly crystallised if its cations' strongest Bragg peak is over half a perfect crystal's. Glassy ones have 0.15 to 0.4 of it, and some lie between.", "The hybrid's gaps of these glasses can miss those of real films by about 2 eV either way. Silica's is 9.9 eV against a measured 8.9 (Afanas'ev and Stesmans, 2000)."], "this_stack": {"electron_barrier_ev": 1.901, "hole_barrier_ev": 1.988, "r2scan_gap_at_one_k_point_ev": 0.452}, "mean_of_all_stacks": {"electron_barrier_ev": 1.957, "hole_barrier_ev": 1.932, "percent_with_a_gap": 70.0}, "partly_crystallised": false, "strongest_bragg_peak_of_the_cations": 0.255, "mean_atom_of_the_channel_faces": {"bonds_to_insulator_anions": 1.938, "bonds_to_insulator_cations": 0.0, "bonds_along_the_face": 0.0, "share_with_under_four_bonds": 0.062}, "largest_force_left_ev_angstrom": 0.098, "quench_ps": 13.8, "structure_from_learned_potential": {"lattice_angstrom": [[11.106, 0.0, 0.0], [0.0, 11.106, 0.0], [0.0, 0.0, 30.614]], "sites_fractional": [["Si", 0.0254, 0.9984, 0.4469], ["Ge", 0.2351, 0.2115, 0.4548], ["Si", 0.015, 0.5177, 0.46], ["Ge", 0.207, 0.732, 0.4548], ["Si", 0.5238, 0.0084, 0.4576], ["Ge", 0.7282, 0.2193, 0.4605], ["Si", 0.5226, 0.5233, 0.4568], ["Ge", 0.7324, 0.7283, 0.4485], ["Si", 0.1196, 0.3729, 0.4143], ["Ge", 0.3891, 0.1193, 0.4088], ["Si", 0.1205, 0.8649, 0.401], ["Ge", 0.3764, 0.6287, 0.4129], ["Si", 0.619, 0.3725, 0.4129], ["Ge", 0.882, 0.1249, 0.4111], ["Si", 0.6196, 0.8757, 0.4081], ["Ge", 0.8848, 0.6162, 0.4082], ["Si", 0.0031, 0.2526, 0.3649], ["Ge", 0.2524, 0.9992, 0.3625], ["Si", 0.996, 0.7433, 0.3603], ["Ge", 0.2484, 0.4983, 0.3668], ["Si", 0.504, 0.251, 0.3638], ["Ge", 0.749, 0.0014, 0.3643], ["Si", 0.4982, 0.7492, 0.3639], ["Ge", 0.7466, 0.4946, 0.3649], ["Si", 0.1223, 0.125, 0.3174], ["Ge", 0.3778, 0.375, 0.3174], ["Si", 0.1223, 0.625, 0.3174], ["Ge", 0.3778, 0.875, 0.3174], ["Si", 0.6223, 0.125, 0.3174], ["Ge", 0.8778, 0.375, 0.3174], ["Si", 0.6223, 0.625, 0.3174], ["Ge", 0.8778, 0.875, 0.3174], ["Si", 0.0027, 0.0, 0.2721], ["Ge", 0.2472, 0.25, 0.2721], ["Si", 0.0027, 0.5, 0.2721], ["Ge", 0.2472, 0.75, 0.2721], ["Si", 0.5027, 0.0, 0.2721], ["Ge", 0.7472, 0.25, 0.2721], ["Si", 0.5027, 0.5, 0.2721], ["Ge", 0.7472, 0.75, 0.2721], ["Si", 0.1223, 0.375, 0.2267], ["Ge", 0.3778, 0.125, 0.2267], ["Si", 0.1223, 0.875, 0.2267], ["Ge", 0.3778, 0.625, 0.2267], ["Si", 0.6223, 0.375, 0.2267], ["Ge", 0.8778, 0.125, 0.2267], ["Si", 0.6223, 0.875, 0.2267], ["Ge", 0.8778, 0.625, 0.2267], ["Si", 0.0027, 0.25, 0.1814], ["Ge", 0.2472, 0.0, 0.1814], ["Si", 0.0027, 0.75, 0.1814], ["Ge", 0.2472, 0.5, 0.1814], ["Si", 0.5027, 0.25, 0.1814], ["Ge", 0.7472, 0.0, 0.1814], ["Si", 0.5027, 0.75, 0.1814], ["Ge", 0.7472, 0.5, 0.1814], ["Si", 0.1223, 0.125, 0.136], ["Ge", 0.3778, 0.375, 0.136], ["Si", 0.1223, 0.625, 0.136], ["Ge", 0.3778, 0.875, 0.136], ["Si", 0.6223, 0.125, 0.136], ["Ge", 0.8778, 0.375, 0.136], ["Si", 0.6223, 0.625, 0.136], ["Ge", 0.8778, 0.875, 0.136], ["Si", 0.0038, 0.0023, 0.0945], ["Ge", 0.2485, 0.2544, 0.0876], ["Si", 0.9955, 0.5046, 0.0909], ["Ge", 0.2472, 0.7523, 0.0898], ["Si", 0.5019, 0.0048, 0.0874], ["Ge", 0.7432, 0.2562, 0.0895], ["Si", 0.4977, 0.5069, 0.0893], ["Ge", 0.7398, 0.7535, 0.0882], ["Si", 0.1136, 0.3859, 0.0447], ["Ge", 0.3807, 0.1312, 0.04], ["Si", 0.1295, 0.8941, 0.0487], ["Ge", 0.372, 0.629, 0.0411], ["Si", 0.6221, 0.3914, 0.0432], ["Ge", 0.8809, 0.1226, 0.051], ["Si", 0.6139, 0.8768, 0.0385], ["Ge", 0.8725, 0.6266, 0.0438], ["Si", 0.0122, 0.2341, 0.0054], ["Ge", 0.2297, 0.0309, 0.9915], ["Si", 0.0076, 0.7614, 0.0096], ["Ge", 0.203, 0.5403, 0.9942], ["Si", 0.5174, 0.259, 0.9978], ["Ge", 0.7981, 0.967, 0.0026], ["Si", 0.4901, 0.7466, 0.9901], ["Ge", 0.7183, 0.5441, 0.9898], ["Mg", 0.4041, 0.2396, 0.6341], ["Hf", 0.8985, 0.9581, 0.8999], ["O", 0.1343, 0.9534, 0.662], ["O", 0.6257, 0.1902, 0.975], ["Hf", 0.8528, 0.416, 0.6751], ["O", 0.8288, 0.6853, 0.8191], ["Hf", 0.8877, 0.2791, 0.8427], ["N", 0.0313, 0.4455, 0.6623], ["N", 0.0968, 0.4591, 0.7643], ["Hf", 0.9517, 0.6541, 0.6248], ["O", 0.9401, 0.2904, 0.9624], ["Hf", 0.4557, 0.4343, 0.696], ["O", 0.6404, 0.0578, 0.6069], ["O", 0.0763, 0.2126, 0.711], ["O", 0.1113, 0.717, 0.6549], ["N", 0.2962, 0.193, 0.5107], ["Hf", 0.0949, 0.363, 0.6028], ["O", 0.9464, 0.9077, 0.8354], ["O", 0.2262, 0.7108, 0.8879], ["Hf", 0.2195, 0.109, 0.6845], ["O", 0.6234, 0.5307, 0.8052], ["Hf", 0.0785, 0.8242, 0.7096], ["O", 0.9073, 0.8501, 0.985], ["O", 0.7007, 0.4816, 0.5593], ["O", 0.9751, 0.2569, 0.5707], ["Hf", 0.21, 0.8329, 0.6109], ["Hf", 0.5753, 0.7128, 0.7958], ["Hf", 0.7036, 0.3887, 0.7672], ["N", 0.4766, 0.2988, 0.8598], ["Mg", 0.7204, 0.0894, 0.5501], ["N", 0.7857, 0.2728, 0.714], ["O", 0.4417, 0.8303, 0.8333], ["Mg", 0.2256, 0.5962, 0.7858], ["Mg", 0.6004, 0.3984, 0.6063], ["O", 0.9691, 0.5035, 0.5802], ["Hf", 0.6192, 0.1795, 0.8539], ["O", 0.8789, 0.7859, 0.6646], ["Mg", 0.4151, 0.7023, 0.8841], ["O", 0.5353, 0.7175, 0.5646], ["O", 0.4741, 0.2927, 0.5794], ["O", 0.9802, 0.127, 0.8815], ["Hf", 0.1118, 0.5459, 0.8814], ["O", 0.9619, 0.7267, 0.7477], ["O", 0.7854, 0.0183, 0.7569], ["O", 0.7334, 0.0327, 0.8709], ["O", 0.9244, 0.4461, 0.4936], ["O", 0.8531, 0.0737, 0.6666], ["Hf", 0.9278, 0.844, 0.5418], ["O", 0.9663, 0.9276, 0.4869], ["O", 0.7234, 0.2435, 0.8049], ["Mg", 0.4236, 0.65, 0.6094], ["Mg", 0.1541, 0.3424, 0.8145], ["Hf", 0.6848, 0.6541, 0.5424], ["N", 0.3198, 0.2875, 0.6981], ["O", 0.7914, 0.5681, 0.6479], ["O", 0.962, 0.6297, 0.8965], ["O", 0.8117, 0.5155, 0.7316], ["O", 0.3711, 0.0742, 0.6468], ["Hf", 0.9129, 0.134, 0.7294], ["Hf", 0.785, 0.6522, 0.8853], ["O", 0.3674, 0.9342, 0.5764], ["Hf", 0.6137, 0.9675, 0.7489], ["O", 0.1575, 0.2036, 0.6253], ["Mg", 0.1572, 0.6011, 0.5481], ["O", 0.0689, 0.8905, 0.9127], ["O", 0.9724, 0.187, 0.7933], ["N", 0.121, 0.6855, 0.9806], ["O", 0.6641, 0.8827, 0.8117], ["Hf", 0.8549, 0.3822, 0.5494], ["O", 0.282, 0.2251, 0.8046], ["O", 0.1987, 0.9511, 0.828], ["N", 0.0384, 0.3704, 0.8702], ["O", 0.8233, 0.0456, 0.9525], ["O", 0.4466, 0.4587, 0.4956], ["O", 0.6361, 0.8291, 0.6486], ["Mg", 0.0993, 0.8103, 0.8526], ["O", 0.6041, 0.6568, 0.9815], ["O", 0.4376, 0.3439, 0.9658], ["O", 0.1337, 0.9744, 0.5676], ["O", 0.0837, 0.6429, 0.8228], ["O", 0.2872, 0.7019, 0.5733], ["N", 0.1082, 0.6219, 0.483], ["O", 0.8231, 0.727, 0.5803], ["Hf", 0.9484, 0.5672, 0.782], ["O", 0.7664, 0.2407, 0.5177], ["Hf", 0.3189, 0.9035, 0.7831], ["O", 0.4974, 0.0475, 0.8759], ["O", 0.6337, 0.0895, 0.4809], ["Hf", 0.851, 0.8475, 0.7806], ["O", 0.2623, 0.4687, 0.8392], ["O", 0.5431, 0.6129, 0.7083], ["N", 0.7046, 0.7835, 0.7438], ["N", 0.6275, 0.6218, 0.4764], ["N", 0.5122, 0.364, 0.7577], ["O", 0.784, 0.7782, 0.503], ["O", 0.2147, 0.4784, 0.9374], ["Hf", 0.1569, 0.3938, 0.7085], ["Mg", 0.0546, 0.0368, 0.8093], ["Hf", 0.0825, 0.2369, 0.9165], ["O", 0.2499, 0.8359, 0.4982], ["O", 0.8497, 0.4345, 0.8109], ["Hf", 0.3961, 0.1998, 0.7576], ["O", 0.7524, 0.5316, 0.9339], ["O", 0.6055, 0.7078, 0.8651], ["O", 0.3, 0.5359, 0.7062], ["O", 0.5865, 0.0427, 0.6902], ["Mg", 0.777, 0.2175, 0.947], ["N", 0.3015, 0.0442, 0.7396], ["O", 0.7708, 0.8229, 0.9048], ["Hf", 0.2143, 0.809, 0.9426], ["O", 0.7703, 0.3201, 0.622], ["O", 0.0045, 0.9625, 0.7472], ["N", 0.1184, 0.1513, 0.9792], ["O", 0.1408, 0.0736, 0.4683], ["Mg", 0.3533, 0.1442, 0.8587], ["O", 0.4806, 0.5035, 0.6342], ["N", 0.2276, 0.7745, 0.7463], ["Hf", 0.6048, 0.9001, 0.872], ["Hf", 0.3596, 0.3507, 0.5371], ["Hf", 0.3768, 0.7096, 0.7102], ["Hf", 0.6952, 0.176, 0.661], ["Mg", 0.7911, 0.925, 0.6336], ["O", 0.7533, 0.2675, 0.8875], ["O", 0.4483, 0.9509, 0.4974], ["O", 0.5557, 0.2968, 0.6634], ["Mg", 0.4041, 0.7952, 0.5328], ["O", 0.0533, 0.7468, 0.5756], ["O", 0.4745, 0.8343, 0.7483], ["O", 0.4076, 0.6188, 0.7878], ["O", 0.2547, 0.2342, 0.9], ["N", 0.4056, 0.7894, 0.9472], ["Mg", 0.0249, 0.0959, 0.5965], ["N", 0.3732, 0.7984, 0.6519], ["O", 0.8677, 0.9862, 0.5748], ["O", 0.5257, 0.0917, 0.7868], ["Hf", 0.2685, 0.009, 0.5247], ["Hf", 0.7029, 0.7002, 0.6863], ["Hf", 0.3723, 0.3836, 0.9081], ["O", 0.4485, 0.5302, 0.8835], ["Hf", 0.4575, 0.4571, 0.8194], ["Hf", 0.4885, 0.9451, 0.6333], ["N", 0.2261, 0.4362, 0.5677]]}, "structure_after_r2scan": {"lattice_angstrom": [[11.106, 0.0, 0.0], [0.0, 11.106, 0.0], [0.0, 0.0, 30.614]], "sites_fractional": [["Si", 0.0252, 0.9964, 0.4463], ["Ge", 0.2373, 0.2074, 0.4547], ["Si", 0.0177, 0.5139, 0.4581], ["Ge", 0.209, 0.7279, 0.4534], ["Si", 0.5235, 0.0048, 0.4555], ["Ge", 0.7287, 0.2167, 0.4589], ["Si", 0.5255, 0.5217, 0.4574], ["Ge", 0.7355, 0.7245, 0.4493], ["Si", 0.122, 0.3687, 0.4141], ["Ge", 0.3879, 0.1168, 0.4078], ["Si", 0.1199, 0.8614, 0.401], ["Ge", 0.3798, 0.6272, 0.413], ["Si", 0.6197, 0.3706, 0.4131], ["Ge", 0.883, 0.1244, 0.4107], ["Si", 0.6234, 0.8708, 0.4081], ["Ge", 0.8859, 0.6158, 0.4079], ["Si", 0.003, 0.2519, 0.3643], ["Ge", 0.2503, 0.9967, 0.3621], ["Si", 0.9951, 0.7428, 0.3596], ["Ge", 0.249, 0.4973, 0.3665], ["Si", 0.5034, 0.2505, 0.3634], ["Ge", 0.7491, 0.0002, 0.364], ["Si", 0.4987, 0.7486, 0.3634], ["Ge", 0.7463, 0.4938, 0.3645], ["Si", 0.1223, 0.125, 0.3174], ["Ge", 0.3778, 0.375, 0.3174], ["Si", 0.1223, 0.625, 0.3174], ["Ge", 0.3778, 0.875, 0.3174], ["Si", 0.6223, 0.125, 0.3174], ["Ge", 0.8778, 0.375, 0.3174], ["Si", 0.6223, 0.625, 0.3174], ["Ge", 0.8778, 0.875, 0.3174], ["Si", 0.0027, 0.0, 0.2721], ["Ge", 0.2472, 0.25, 0.2721], ["Si", 0.0027, 0.5, 0.2721], ["Ge", 0.2472, 0.75, 0.2721], ["Si", 0.5027, 0.0, 0.2721], ["Ge", 0.7472, 0.25, 0.2721], ["Si", 0.5027, 0.5, 0.2721], ["Ge", 0.7472, 0.75, 0.2721], ["Si", 0.1223, 0.375, 0.2267], ["Ge", 0.3778, 0.125, 0.2267], ["Si", 0.1223, 0.875, 0.2267], ["Ge", 0.3778, 0.625, 0.2267], ["Si", 0.6223, 0.375, 0.2267], ["Ge", 0.8778, 0.125, 0.2267], ["Si", 0.6223, 0.875, 0.2267], ["Ge", 0.8778, 0.625, 0.2267], ["Si", 0.0027, 0.25, 0.1814], ["Ge", 0.2472, 0.0, 0.1814], ["Si", 0.0027, 0.75, 0.1814], ["Ge", 0.2472, 0.5, 0.1814], ["Si", 0.5027, 0.25, 0.1814], ["Ge", 0.7472, 0.0, 0.1814], ["Si", 0.5027, 0.75, 0.1814], ["Ge", 0.7472, 0.5, 0.1814], ["Si", 0.1223, 0.125, 0.136], ["Ge", 0.3778, 0.375, 0.136], ["Si", 0.1223, 0.625, 0.136], ["Ge", 0.3778, 0.875, 0.136], ["Si", 0.6223, 0.125, 0.136], ["Ge", 0.8778, 0.375, 0.136], ["Si", 0.6223, 0.625, 0.136], ["Ge", 0.8778, 0.875, 0.136], ["Si", 0.0004, 0.0049, 0.0942], ["Ge", 0.244, 0.2561, 0.0886], ["Si", 0.9933, 0.5043, 0.0911], ["Ge", 0.2487, 0.7493, 0.09], ["Si", 0.5046, 0.0015, 0.0883], ["Ge", 0.7414, 0.2574, 0.0897], ["Si", 0.4956, 0.5077, 0.0892], ["Ge", 0.7389, 0.7531, 0.0882], ["Si", 0.108, 0.3818, 0.0449], ["Ge", 0.3921, 0.1385, 0.0429], ["Si", 0.1199, 0.8815, 0.0497], ["Ge", 0.3685, 0.6252, 0.0394], ["Si", 0.6203, 0.3924, 0.0434], ["Ge", 0.8734, 0.1201, 0.0497], ["Si", 0.6114, 0.8726, 0.0376], ["Ge", 0.8682, 0.6237, 0.0436], ["Si", 0.0065, 0.2308, 0.006], ["Ge", 0.2175, 0.046, 0.0105], ["Si", 0.0004, 0.7539, 0.0073], ["Ge", 0.1971, 0.5304, 0.9944], ["Si", 0.5184, 0.2642, 0.9971], ["Ge", 0.7941, 0.9614, 0.0013], ["Si", 0.4867, 0.7441, 0.9894], ["Ge", 0.7123, 0.5418, 0.9897], ["Mg", 0.4057, 0.2263, 0.6334], ["Hf", 0.8934, 0.9455, 0.8987], ["O", 0.1389, 0.9393, 0.6594], ["O", 0.6226, 0.1887, 0.9747], ["Hf", 0.854, 0.4054, 0.6743], ["O", 0.8292, 0.6691, 0.8178], ["Hf", 0.8842, 0.2596, 0.8414], ["N", 0.0321, 0.4321, 0.6612], ["N", 0.0965, 0.4428, 0.7636], ["Hf", 0.9619, 0.6462, 0.6244], ["O", 0.9386, 0.281, 0.9616], ["Hf", 0.456, 0.4179, 0.6975], ["O", 0.64, 0.0502, 0.6051], ["O", 0.076, 0.1967, 0.7093], ["O", 0.1271, 0.6982, 0.6529], ["N", 0.2986, 0.1885, 0.5105], ["Hf", 0.0973, 0.3525, 0.6015], ["O", 0.944, 0.8927, 0.8346], ["O", 0.2237, 0.6905, 0.8875], ["Hf", 0.2206, 0.0943, 0.683], ["O", 0.6217, 0.5143, 0.8053], ["Hf", 0.0706, 0.8113, 0.705], ["O", 0.9037, 0.8445, 0.9822], ["O", 0.7071, 0.4797, 0.5597], ["O", 0.9763, 0.2503, 0.5682], ["Hf", 0.2164, 0.8218, 0.6088], ["Hf", 0.5705, 0.6948, 0.7925], ["Hf", 0.703, 0.3719, 0.7667], ["N", 0.4725, 0.2828, 0.8599], ["Mg", 0.7304, 0.0849, 0.5509], ["N", 0.7859, 0.2603, 0.7132], ["O", 0.441, 0.8171, 0.8314], ["Mg", 0.2216, 0.5841, 0.7841], ["Mg", 0.6064, 0.3938, 0.6071], ["O", 0.9749, 0.4957, 0.5787], ["Hf", 0.6158, 0.1645, 0.8531], ["O", 0.9126, 0.7882, 0.6631], ["Mg", 0.4152, 0.6875, 0.8813], ["O", 0.5438, 0.7199, 0.5647], ["O", 0.475, 0.2945, 0.5803], ["O", 0.9766, 0.1142, 0.882], ["Hf", 0.1065, 0.5275, 0.8807], ["O", 0.9612, 0.71, 0.7461], ["O", 0.784, 0.0011, 0.7549], ["O", 0.7332, 0.0165, 0.8683], ["O", 0.9254, 0.4446, 0.4917], ["O", 0.8513, 0.0615, 0.6659], ["Hf", 0.9385, 0.8413, 0.5419], ["O", 0.9638, 0.9278, 0.4864], ["O", 0.721, 0.2259, 0.8037], ["Mg", 0.4316, 0.6426, 0.6075], ["Mg", 0.1517, 0.325, 0.8139], ["Hf", 0.6927, 0.6529, 0.5436], ["N", 0.3214, 0.2724, 0.6974], ["O", 0.8008, 0.566, 0.649], ["O", 0.9589, 0.6172, 0.8952], ["O", 0.804, 0.5017, 0.7307], ["O", 0.3739, 0.0608, 0.6457], ["Hf", 0.9123, 0.1195, 0.7282], ["Hf", 0.7808, 0.6372, 0.8837], ["O", 0.366, 0.9264, 0.5751], ["Hf", 0.6129, 0.9498, 0.747], ["O", 0.1595, 0.1923, 0.6232], ["Mg", 0.162, 0.5928, 0.5466], ["O", 0.0728, 0.8818, 0.9123], ["O", 0.9713, 0.1686, 0.7924], ["N", 0.1155, 0.6759, 0.98], ["O", 0.6624, 0.8637, 0.8088], ["Hf", 0.8592, 0.3792, 0.5473], ["O", 0.2788, 0.2059, 0.8044], ["O", 0.1955, 0.9287, 0.8263], ["N", 0.0339, 0.3533, 0.8694], ["O", 0.8169, 0.0379, 0.9507], ["O", 0.4479, 0.4579, 0.4961], ["O", 0.6435, 0.8138, 0.6491], ["Mg", 0.0935, 0.7927, 0.8514], ["O", 0.5995, 0.6542, 0.9781], ["O", 0.4294, 0.3384, 0.9655], ["O", 0.1297, 0.9621, 0.5643], ["O", 0.0815, 0.6246, 0.8221], ["O", 0.296, 0.6919, 0.5702], ["N", 0.1127, 0.6159, 0.4814], ["O", 0.8303, 0.7284, 0.5817], ["Hf", 0.9456, 0.5525, 0.7808], ["O", 0.7681, 0.2365, 0.5162], ["Hf", 0.3164, 0.8868, 0.781], ["O", 0.4963, 0.0314, 0.8748], ["O", 0.6326, 0.0892, 0.477], ["Hf", 0.8496, 0.8308, 0.7787], ["O", 0.2588, 0.4459, 0.843], ["O", 0.5356, 0.5998, 0.7169], ["N", 0.7045, 0.767, 0.7409], ["N", 0.6305, 0.6193, 0.4776], ["N", 0.5095, 0.3486, 0.7577], ["O", 0.7943, 0.7702, 0.5034], ["O", 0.2047, 0.4638, 0.9381], ["Hf", 0.157, 0.379, 0.7076], ["Mg", 0.0548, 0.0171, 0.8064], ["Hf", 0.0783, 0.2257, 0.916], ["O", 0.2523, 0.832, 0.4964], ["O", 0.8497, 0.4162, 0.8092], ["Hf", 0.3946, 0.1821, 0.7577], ["O", 0.7509, 0.5209, 0.9346], ["O", 0.6023, 0.6925, 0.8634], ["O", 0.2983, 0.519, 0.704], ["O", 0.5855, 0.0302, 0.6887], ["Mg", 0.7743, 0.2118, 0.9465], ["N", 0.2998, 0.0293, 0.7383], ["O", 0.7697, 0.8074, 0.9029], ["Hf", 0.2103, 0.7899, 0.9395], ["O", 0.7714, 0.3118, 0.622], ["O", 0.0038, 0.9473, 0.7452], ["N", 0.1181, 0.1459, 0.9822], ["O", 0.1418, 0.0706, 0.4673], ["Mg", 0.3517, 0.1297, 0.8591], ["O", 0.5092, 0.5134, 0.6392], ["N", 0.2247, 0.7583, 0.7443], ["Hf", 0.6032, 0.8838, 0.8691], ["Hf", 0.3627, 0.3464, 0.5366], ["Hf", 0.3678, 0.6957, 0.7075], ["Hf", 0.6955, 0.164, 0.6603], ["Mg", 0.8009, 0.9064, 0.6341], ["O", 0.7498, 0.252, 0.8864], ["O", 0.4504, 0.9474, 0.496], ["O", 0.5556, 0.2872, 0.6627], ["Mg", 0.4097, 0.7903, 0.5312], ["O", 0.061, 0.7358, 0.5743], ["O", 0.4704, 0.818, 0.746], ["O", 0.4, 0.6025, 0.7921], ["O", 0.2505, 0.2154, 0.9007], ["N", 0.3998, 0.7875, 0.9466], ["Mg", 0.0268, 0.0879, 0.5935], ["N", 0.3788, 0.7868, 0.6498], ["O", 0.8731, 0.9818, 0.5746], ["O", 0.5253, 0.0747, 0.7853], ["Hf", 0.27, 0.002, 0.5233], ["Hf", 0.6836, 0.6726, 0.6867], ["Hf", 0.3637, 0.3709, 0.9067], ["O", 0.4472, 0.5151, 0.8841], ["Hf", 0.4578, 0.4423, 0.8203], ["Hf", 0.4945, 0.9344, 0.6324], ["N", 0.2302, 0.4295, 0.5682]]}, "definitions": "The barrier for holes is the channel's valence edge less the insulator's, and that for electrons is the insulator's conduction edge less the channel's. By our own rule, the glass's valence edge passes over one filled level for every 20 anions, which in oxides usually puts it 0.2 to 0.7 eV under the highest, and with nitrogen can put it further. Its conduction edge passes over up to as many empty levels that are spread over fewer than ten atoms.", "run_times": ["r²SCAN and HSE06 on the channel's crystal in our DFT code (8 atoms): 40 s on 16 vCPUs (AMD EPYC).", "melt, quench and vibrations of the glass with PET-MAD, 6 runs (109 atoms): 2,647 to 2,708 s each on 4 vCPUs (AMD EPYC).", "r²SCAN relaxation of the glass in our DFT code, 6 runs (109 atoms): 307 to 962 s each on 16 vCPUs (AMD EPYC, Intel Xeon).", "levels of the glass in our DFT code, once with HSE06 and twice with dielectric-dependent PBE0, 6 runs (109 atoms): 606 to 1,648 s each on 16 vCPUs (AMD EPYC, Intel Xeon).", "melt and quench of the insulator on the channel with PET-MAD, 10 runs (230 atoms): 493 to 1,483 s each on 16 vCPUs (AMD EPYC, Intel Xeon).", "r²SCAN relaxation of the stack in our DFT code, 10 runs (230 atoms): 361 to 1,112 s each on 16 vCPUs (AMD EPYC, Intel Xeon)."]}